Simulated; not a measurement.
{"material": "amorphous Al₀.₈Hf₀.₂O₁.₆ on monolayer MoSe₂", "family": "amorphous insulators on monolayer channels", "design": {"channel": "MoSe2", "host": "Al", "guest": "Hf", "share": 0.2, "nitrogen": 0}, "what": "one periodic stack of amorphous Al₀.₈Hf₀.₂O₁.₆ and monolayer MoSe₂, with two interfaces", "formula": "Al44Hf11Mo12H8O92Se24", "method": "A stack is periodic, with one perfect trigonal prismatic sheet of 12 formula units between the two faces of a film of the insulator. The film was melted and quenched alone by the learned potential PET-MAD, with every mass set to 25 u, and four hydrogens on each face, which extra anions balance (two H₂O in an oxide). Restraints kept it within 21 Å, the anions apart, and each hydrogen on an anion near its face. That potential, with D3's dispersion, laid the sheet on the film and set the stack's height. Then r²SCAN+rVV10 relaxed its atoms for up to about eight steps at Γ, and r²SCAN at one other k-point lined up the sheet and the film's middle by the potentials at their atoms. The insulator's edges are medians over 6 cells of the glass alone, which PET-MAD quenched and r²SCAN relaxed. They are from PBE0 with 1/ε∞ of exact exchange, in one snapshot of PET-MAD's zero-point and 300 K vibrations. The sheet is cut from the 2H crystal, as r²SCAN+rVV10 relaxes that. Its edges are the free sheet's in HSE06, each moved as spin–orbit coupling moves r²SCAN's. The code is our DFT code, but for the crystal, the spin–orbit shifts and the glass's ε∞, which are VASP's.", "check_against_measurements": {"summary": "This method failed its check, against 20 barriers for holes by photoemission on MoS₂ and WS₂ of one or more layers. A change of insulator was 1.31 eV off (root mean square), where 0.5 was allowed and predicting no change gives 1.28. The values were 1.0 eV off, and the worst, one each of TiO₂ and ZnO, 2.5 eV. Three changes of channel on silica were 0.95 eV off, against 0.57. Six conduction edges by internal photoemission were from 0.4 eV too low to 1.4 eV too high. These figures are from before hydrogen was tethered to the anions in the melt. The channel's gap, which the barrier for electrons subtracts, is unchecked, as are the density, the permittivity and the bonds.", "properties": {}}, "caveats": ["The barriers rest on the dipoles of the film's faces, which the potential and the assumed amount of hydrogen set, and the standard errors leave that out. The potential feels no long-range field, and nothing keeps a film unpolarised. So a stack's barriers are for the film's middle, between faces whose own can differ by 2 eV. An insulator that is grown on a sheet may meet it quite differently, and its screening of the sheet's gap isn't included.", "A stack has a gap if r²SCAN gives it over 0.3 eV at its one k-point. The others are averaged in, and the mean is unsound if they are the majority.", "By our own rule, a cell is partly crystallised if its cations' strongest Bragg peak is over half a perfect crystal's. Glassy ones have 0.15 to 0.4 of it, and some lie between.", "The hybrid's gaps of these glasses can miss those of real films by about 2 eV either way. Silica's is 9.9 eV against a measured 8.9 (Afanas'ev and Stesmans, 2000).", "The quick quench leaves defects in some films, such as molecules of water, or silicon with under four anions."], "this_stack": {"electron_barrier_ev": 2.283, "hole_barrier_ev": 2.997, "r2scan_gap_at_one_k_point_ev": 1.975}, "mean_of_all_stacks": {"electron_barrier_ev": 2.006, "hole_barrier_ev": 3.273, "percent_with_a_gap": 100.0}, "partly_crystallised": false, "strongest_bragg_peak_of_the_cations": 0.237, "closest_pair_across_without_hydrogen": {"atoms": "Se–O", "angstrom": 2.9}, "hydrogens_on_no_anion": 0, "oxygens_with_two_or_more_hydrogens": 0, "quench_ps": 14.1, "structure_from_learned_potential": {"lattice_angstrom": [[11.46, 0.0, 0.0], [-5.73, 9.924, 0.0], [0.0, 0.0, 24.248]], "sites_fractional": [["Mo", 0.1526, 0.6662, 0.057], ["Se", 0.8179, 0.3302, 0.9886], ["Se", 0.8167, 0.3284, 0.124], ["Mo", 0.3197, 0.998, 0.0577], ["Se", 0.9851, 0.6645, 0.9884], ["Se", 0.9854, 0.6656, 0.1246], ["Mo", 0.1516, 0.1643, 0.058], ["Se", 0.817, 0.8303, 0.9893], ["Se", 0.8193, 0.8314, 0.1261], ["Mo", 0.3192, 0.4988, 0.0579], ["Se", 0.9856, 0.1631, 0.989], ["Se", 0.9848, 0.1647, 0.126], ["Mo", 0.4855, 0.8315, 0.0581], ["Se", 0.1529, 0.4982, 0.9891], ["Se", 0.1506, 0.4991, 0.125], ["Mo", 0.4858, 0.3318, 0.0585], ["Se", 0.1535, 0.9991, 0.9898], ["Se", 0.1512, 0.9956, 0.1251], ["Mo", 0.6519, 0.6645, 0.0582], ["Se", 0.3187, 0.3311, 0.9902], ["Se", 0.3188, 0.3322, 0.1259], ["Mo", 0.8187, 0.9972, 0.0578], ["Se", 0.4858, 0.665, 0.9901], ["Se", 0.4852, 0.665, 0.1265], ["Mo", 0.6508, 0.163, 0.0568], ["Se", 0.3204, 0.8326, 0.9891], ["Se", 0.318, 0.8313, 0.1261], ["Mo", 0.8187, 0.4973, 0.0571], ["Se", 0.4844, 0.1667, 0.9902], ["Se", 0.4859, 0.1641, 0.1263], ["Mo", 0.9845, 0.8308, 0.0568], ["Se", 0.6512, 0.4976, 0.9896], ["Se", 0.6543, 0.4983, 0.1265], ["Mo", 0.9847, 0.3302, 0.057], ["Se", 0.6526, 0.9964, 0.9896], ["Se", 0.6523, 0.9985, 0.126], ["O", 0.4113, 0.2454, 0.8242], ["O", 0.3686, 0.936, 0.63], ["Al", 0.2276, 0.9059, 0.5103], ["Al", 0.789, 0.9365, 0.3132], ["O", 0.3872, 0.6025, 0.6948], ["O", 0.1068, 0.6908, 0.3706], ["Al", 0.6823, 0.6063, 0.3476], ["Al", 0.5935, 0.3099, 0.5277], ["Al", 0.1281, 0.3971, 0.7775], ["Al", 0.8246, 0.929, 0.6749], ["Al", 0.45, 0.1121, 0.6013], ["O", 0.4755, 0.6322, 0.5048], ["O", 0.65, 0.936, 0.2863], ["Al", 0.4611, 0.3516, 0.6482], ["O", 0.5902, 0.3242, 0.3965], ["O", 0.352, 0.4147, 0.6169], ["O", 0.111, 0.019, 0.7778], ["O", 0.143, 0.3778, 0.2505], ["O", 0.541, 0.3113, 0.5938], ["O", 0.7949, 0.4193, 0.656], ["O", 0.4501, 0.4951, 0.8777], ["Al", 0.2431, 0.1166, 0.3024], ["O", 0.306, 0.4808, 0.7879], ["Hf", 0.4186, 0.7839, 0.6338], ["O", 0.5536, 0.7143, 0.6203], ["O", 0.662, 0.5195, 0.2817], ["O", 0.9398, 0.4786, 0.2234], ["Al", 0.9722, 0.8598, 0.3116], ["Hf", 0.844, 0.5045, 0.2821], ["Al", 0.2856, 0.158, 0.4822], ["O", 0.6639, 0.0251, 0.4581], ["O", 0.5987, 0.5962, 0.7552], ["Al", 0.9287, 0.6001, 0.512], ["O", 0.3272, 0.4121, 0.4511], ["O", 0.9545, 0.0545, 0.7184], ["O", 0.56, 0.3315, 0.711], ["O", 0.4586, 0.2982, 0.4893], ["Al", 0.5917, 0.7592, 0.5517], ["O", 0.1199, 0.7328, 0.5219], ["O", 0.9848, 0.849, 0.3834], ["O", 0.3361, 0.1635, 0.641], ["O", 0.1115, 0.3549, 0.7043], ["Al", 0.7779, 0.1978, 0.7764], ["O", 0.9051, 0.1867, 0.275], ["O", 0.8334, 0.3031, 0.4075], ["O", 0.2462, 0.9284, 0.8469], ["O", 0.9546, 0.5396, 0.4447], ["Al", 0.0546, 0.1815, 0.2721], ["O", 0.536, 0.533, 0.3891], ["O", 0.3326, 0.7832, 0.7105], ["Al", 0.4631, 0.3644, 0.422], ["Al", 0.656, 0.8622, 0.7819], ["O", 0.1673, 0.9826, 0.4641], ["Hf", 0.8042, 0.2187, 0.3301], ["Al", 0.088, 0.8707, 0.8178], ["O", 0.5553, 0.891, 0.5622], ["O", 0.5614, 0.1398, 0.5381], ["Hf", 0.9525, 0.0447, 0.8056], ["O", 0.925, 0.2898, 0.6201], ["Al", 0.9956, 0.7743, 0.6908], ["O", 0.9497, 0.9907, 0.2844], ["O", 0.7951, 0.0439, 0.3723], ["O", 0.1918, 0.6686, 0.2665], ["O", 0.7672, 0.83, 0.5468], ["O", 0.825, 0.1892, 0.7078], ["Hf", 0.4191, 0.0803, 0.8256], ["O", 0.5095, 0.7927, 0.3909], ["O", 0.0048, 0.9478, 0.8681], ["O", 0.703, 0.3059, 0.2975], ["O", 0.8804, 0.3819, 0.7843], ["Al", 0.6111, 0.9659, 0.3898], ["O", 0.5371, 0.0782, 0.8838], ["Hf", 0.3106, 0.4269, 0.5362], ["O", 0.1797, 0.1511, 0.2366], ["Al", 0.9901, 0.9063, 0.4516], ["Al", 0.2804, 0.4243, 0.6815], ["Al", 0.1831, 0.1024, 0.5891], ["O", 0.2152, 0.2191, 0.5323], ["O", 0.366, 0.8794, 0.4949], ["Hf", 0.1961, 0.1162, 0.7071], ["Al", 0.5707, 0.6531, 0.6871], ["Al", 0.5295, 0.1671, 0.7152], ["O", 0.604, 0.5312, 0.6541], ["O", 0.9746, 0.4379, 0.3225], ["O", 0.1549, 0.5703, 0.7781], ["O", 0.0393, 0.242, 0.8116], ["O", 0.1567, 0.2027, 0.3315], ["Al", 0.9312, 0.5434, 0.617], ["Al", 0.254, 0.6985, 0.5148], ["O", 0.7353, 0.4366, 0.494], ["O", 0.5945, 0.1471, 0.6523], ["O", 0.9187, 0.0061, 0.4674], ["Al", 0.5442, 0.9908, 0.5107], ["Al", 0.55, 0.2153, 0.3385], ["O", 0.5921, 0.091, 0.355], ["O", 0.8913, 0.1749, 0.5188], ["Al", 0.89, 0.0194, 0.5456], ["O", 0.1425, 0.4151, 0.538], ["O", 0.7656, 0.0404, 0.8018], ["Al", 0.1394, 0.7633, 0.3035], ["Al", 0.0841, 0.4972, 0.258], ["O", 0.8731, 0.8083, 0.6564], ["O", 0.6667, 0.8384, 0.708], ["Hf", 0.4046, 0.61, 0.4204], ["Al", 0.8709, 0.1297, 0.4452], ["Al", 0.7689, 0.6632, 0.7944], ["O", 0.4148, 0.1999, 0.3038], ["O", 0.2981, 0.2141, 0.4099], ["Al", 0.9731, 0.3345, 0.5522], ["O", 0.9474, 0.4751, 0.5541], ["O", 0.8058, 0.5599, 0.3734], ["Al", 0.9747, 0.1951, 0.6679], ["O", 0.668, 0.5075, 0.8303], ["O", 0.3367, 0.3238, 0.7166], ["Al", 0.1997, 0.3022, 0.3936], ["Hf", 0.9856, 0.5797, 0.7683], ["O", 0.9608, 0.7091, 0.2838], ["O", 0.3587, 0.0516, 0.7349], ["O", 0.8858, 0.649, 0.5782], ["Al", 0.9679, 0.6883, 0.4054], ["O", 0.0378, 0.2778, 0.4177], ["Hf", 0.4556, 0.4318, 0.8026], ["O", 0.7918, 0.8294, 0.8007], ["Al", 0.7021, 0.4835, 0.6923], ["O", 0.4873, 0.7731, 0.7968], ["O", 0.1104, 0.7985, 0.7497], ["Al", 0.8853, 0.8, 0.5828], ["O", 0.7669, 0.7749, 0.3277], ["O", 0.2423, 0.4782, 0.3683], ["O", 0.2351, 0.6056, 0.4542], ["O", 0.019, 0.9648, 0.5629], ["O", 0.8567, 0.0377, 0.6192], ["O", 0.119, 0.171, 0.6416], ["O", 0.1382, 0.9314, 0.6666], ["O", 0.9206, 0.7334, 0.4719], ["O", 0.8345, 0.6202, 0.7304], ["O", 0.604, 0.1505, 0.7747], ["O", 0.294, 0.6644, 0.5799], ["O", 0.0298, 0.6422, 0.6713], ["O", 0.1633, 0.9352, 0.3024], ["O", 0.9422, 0.6933, 0.8231], ["Al", 0.2662, 0.8917, 0.6968], ["O", 0.2988, 0.0558, 0.5496], ["Hf", 0.0711, 0.4779, 0.4004], ["Al", 0.7722, 0.2528, 0.6537], ["Al", 0.3419, 0.6622, 0.7603], ["Al", 0.7659, 0.4135, 0.4242], ["H", 0.2375, 0.2032, 0.2066], ["H", 0.5739, 0.8619, 0.2689], ["H", 0.2395, 0.42, 0.2537], ["H", 0.5798, 0.4345, 0.2756], ["H", 0.5254, 0.997, 0.9003], ["H", 0.0701, 0.9976, 0.8965], ["H", 0.691, 0.4853, 0.8653], ["H", 0.3898, 0.53, 0.8815]]}, "structure_after_r2scan": {"lattice_angstrom": [[11.46, 0.0, 0.0], [-5.73, 9.924, 0.0], [0.0, 0.0, 24.248]], "sites_fractional": [["Mo", 0.1402, 0.6643, 0.0525], ["Se", 0.8061, 0.3277, 0.9834], ["Se", 0.8039, 0.3262, 0.1202], ["Mo", 0.3092, 0.9957, 0.053], ["Se", 0.973, 0.6624, 0.9834], ["Se", 0.9726, 0.662, 0.1211], ["Mo", 0.1407, 0.1643, 0.0537], ["Se", 0.8048, 0.828, 0.9843], ["Se", 0.8062, 0.8275, 0.1222], ["Mo", 0.3071, 0.4964, 0.0526], ["Se", 0.9733, 0.1612, 0.9848], ["Se", 0.9732, 0.1626, 0.1223], ["Mo", 0.4731, 0.8286, 0.0533], ["Se", 0.1396, 0.4961, 0.9842], ["Se", 0.1395, 0.4973, 0.1205], ["Mo", 0.4725, 0.3292, 0.0534], ["Se", 0.1418, 0.9969, 0.9863], ["Se", 0.1395, 0.9929, 0.1199], ["Mo", 0.6397, 0.6623, 0.0533], ["Se", 0.3063, 0.3291, 0.9842], ["Se", 0.3076, 0.3319, 0.1217], ["Mo", 0.8073, 0.9945, 0.0539], ["Se", 0.4738, 0.6633, 0.9845], ["Se", 0.473, 0.6621, 0.1218], ["Mo", 0.639, 0.1615, 0.052], ["Se", 0.3084, 0.8299, 0.9838], ["Se", 0.3068, 0.8289, 0.1219], ["Mo", 0.8071, 0.4949, 0.0524], ["Se", 0.4725, 0.164, 0.9845], ["Se", 0.4742, 0.1625, 0.1217], ["Mo", 0.9707, 0.8268, 0.0525], ["Se", 0.6391, 0.4953, 0.9845], ["Se", 0.6412, 0.4954, 0.1216], ["Mo", 0.9722, 0.3282, 0.0528], ["Se", 0.6414, 0.9941, 0.9851], ["Se", 0.6398, 0.996, 0.1217], ["O", 0.4162, 0.2463, 0.8317], ["O", 0.3741, 0.9384, 0.6362], ["Al", 0.2503, 0.9198, 0.5095], ["Al", 0.7985, 0.9513, 0.3107], ["O", 0.3947, 0.6144, 0.697], ["O", 0.104, 0.6825, 0.3678], ["Al", 0.6852, 0.6118, 0.3473], ["Al", 0.5879, 0.3027, 0.5272], ["Al", 0.0995, 0.3933, 0.7801], ["Al", 0.827, 0.9315, 0.676], ["Al", 0.45, 0.1119, 0.6051], ["O", 0.4555, 0.6868, 0.5081], ["O", 0.634, 0.9216, 0.3014], ["Al", 0.4589, 0.3515, 0.6498], ["O", 0.5975, 0.3428, 0.393], ["O", 0.3444, 0.4151, 0.6306], ["O", 0.1025, 0.0088, 0.7787], ["O", 0.1227, 0.3544, 0.245], ["O", 0.5249, 0.3114, 0.5908], ["O", 0.7936, 0.4195, 0.6539], ["O", 0.446, 0.5078, 0.8708], ["Al", 0.2417, 0.1028, 0.2967], ["O", 0.2936, 0.4749, 0.7787], ["Hf", 0.42, 0.7841, 0.6389], ["O", 0.5462, 0.7024, 0.6174], ["O", 0.6662, 0.5209, 0.2823], ["O", 0.9297, 0.4669, 0.2219], ["Al", 0.965, 0.8498, 0.3098], ["Hf", 0.8399, 0.4944, 0.2819], ["Al", 0.2848, 0.1731, 0.4826], ["O", 0.6758, 0.0217, 0.4617], ["O", 0.5948, 0.5939, 0.7551], ["Al", 0.9719, 0.6289, 0.5146], ["O", 0.4307, 0.4684, 0.4802], ["O", 0.9545, 0.0551, 0.7203], ["O", 0.5593, 0.3367, 0.7131], ["O", 0.4586, 0.2502, 0.4786], ["Al", 0.5975, 0.7785, 0.5539], ["O", 0.1507, 0.7465, 0.52], ["O", 0.9973, 0.856, 0.3822], ["O", 0.3378, 0.1644, 0.6472], ["O", 0.1032, 0.3516, 0.7067], ["Al", 0.7844, 0.1956, 0.775], ["O", 0.8914, 0.154, 0.2826], ["O", 0.841, 0.3271, 0.4087], ["O", 0.2431, 0.9304, 0.8505], ["O", 0.962, 0.5519, 0.4479], ["Al", 0.0482, 0.1642, 0.2675], ["O", 0.5351, 0.538, 0.386], ["O", 0.3334, 0.7852, 0.7156], ["Al", 0.4761, 0.3785, 0.4285], ["Al", 0.6546, 0.8564, 0.7818], ["O", 0.1846, 0.9984, 0.4643], ["Hf", 0.8121, 0.2209, 0.3382], ["Al", 0.0846, 0.8678, 0.8207], ["O", 0.5681, 0.9101, 0.5726], ["O", 0.5772, 0.1465, 0.546], ["Hf", 0.9505, 0.0409, 0.808], ["O", 0.9274, 0.294, 0.6192], ["Al", 0.9974, 0.7746, 0.6917], ["O", 0.9481, 0.9773, 0.276], ["O", 0.7989, 0.0389, 0.3766], ["O", 0.1857, 0.6561, 0.2629], ["O", 0.7717, 0.8358, 0.5483], ["O", 0.8211, 0.1846, 0.7055], ["Hf", 0.4181, 0.0779, 0.8291], ["O", 0.5077, 0.7871, 0.3963], ["O", 0.9999, 0.941, 0.8698], ["O", 0.7054, 0.2979, 0.3003], ["O", 0.9158, 0.3776, 0.7831], ["Al", 0.615, 0.9587, 0.3907], ["O", 0.5363, 0.0612, 0.8839], ["Hf", 0.3239, 0.4481, 0.5505], ["O", 0.1881, 0.1516, 0.2329], ["Al", 0.0074, 0.9162, 0.4505], ["Al", 0.2819, 0.4299, 0.7], ["Al", 0.1922, 0.1073, 0.5921], ["O", 0.2409, 0.2386, 0.5399], ["O", 0.3902, 0.8972, 0.4953], ["Hf", 0.1887, 0.1136, 0.7095], ["Al", 0.5707, 0.6522, 0.6859], ["Al", 0.5323, 0.1736, 0.7199], ["O", 0.6057, 0.5315, 0.6535], ["O", 0.9798, 0.4306, 0.3203], ["O", 0.1596, 0.5811, 0.784], ["O", 0.0394, 0.2358, 0.8144], ["O", 0.1511, 0.1836, 0.3273], ["Al", 0.9375, 0.5436, 0.6181], ["Al", 0.2939, 0.7129, 0.5144], ["O", 0.7225, 0.4359, 0.4945], ["O", 0.5931, 0.155, 0.6561], ["O", 0.9327, 0.0097, 0.4694], ["Al", 0.5626, 0.0023, 0.5156], ["Al", 0.5543, 0.2154, 0.3429], ["O", 0.6034, 0.0981, 0.3644], ["O", 0.9017, 0.1786, 0.5193], ["Al", 0.8997, 0.0258, 0.5479], ["O", 0.1497, 0.414, 0.5334], ["O", 0.7621, 0.0357, 0.8016], ["Al", 0.135, 0.7532, 0.2992], ["Al", 0.0768, 0.4853, 0.2542], ["O", 0.8765, 0.8111, 0.6572], ["O", 0.6651, 0.8375, 0.7066], ["Hf", 0.4105, 0.6078, 0.426], ["Al", 0.871, 0.1181, 0.4472], ["Al", 0.765, 0.6573, 0.7941], ["O", 0.4085, 0.18, 0.311], ["O", 0.2895, 0.2611, 0.42], ["Al", 0.9825, 0.3412, 0.5515], ["O", 0.9607, 0.485, 0.5541], ["O", 0.8106, 0.571, 0.3758], ["Al", 0.9761, 0.1978, 0.6681], ["O", 0.6664, 0.4928, 0.8243], ["O", 0.3298, 0.3117, 0.7266], ["Al", 0.1756, 0.2897, 0.3834], ["Hf", 0.9929, 0.5867, 0.7682], ["O", 0.956, 0.6984, 0.2837], ["O", 0.3645, 0.0523, 0.7413], ["O", 0.9126, 0.6655, 0.5798], ["Al", 0.9742, 0.6941, 0.4058], ["O", 0.0182, 0.2652, 0.4097], ["Hf", 0.4524, 0.4238, 0.8013], ["O", 0.789, 0.8239, 0.8005], ["Al", 0.7033, 0.4846, 0.6917], ["O", 0.4883, 0.7693, 0.8007], ["O", 0.1117, 0.7968, 0.7523], ["Al", 0.8938, 0.8072, 0.5832], ["O", 0.7748, 0.7819, 0.3274], ["O", 0.2424, 0.4671, 0.3763], ["O", 0.2358, 0.6082, 0.4534], ["O", 0.0265, 0.9733, 0.565], ["O", 0.86, 0.0409, 0.6205], ["O", 0.1178, 0.1682, 0.6436], ["O", 0.1419, 0.9304, 0.6701], ["O", 0.9432, 0.7491, 0.4739], ["O", 0.8341, 0.6199, 0.7304], ["O", 0.6166, 0.1657, 0.7781], ["O", 0.2914, 0.6651, 0.5854], ["O", 0.0284, 0.6362, 0.6757], ["O", 0.1598, 0.9232, 0.2963], ["O", 0.9387, 0.6894, 0.8239], ["Al", 0.2715, 0.8956, 0.7012], ["O", 0.2997, 0.0502, 0.5572], ["Hf", 0.0726, 0.4876, 0.4012], ["Al", 0.7706, 0.2515, 0.6517], ["Al", 0.3417, 0.6634, 0.7636], ["Al", 0.7663, 0.4272, 0.4267], ["H", 0.1729, 0.0982, 0.1998], ["H", 0.56, 0.8417, 0.2861], ["H", 0.2053, 0.3822, 0.2248], ["H", 0.579, 0.4449, 0.2735], ["H", 0.6015, 0.0347, 0.8745], ["H", 0.066, 0.991, 0.8981], ["H", 0.6897, 0.4556, 0.8551], ["H", 0.4285, 0.5817, 0.8681]]}, "definitions": "The barrier for holes is the channel's valence edge less the insulator's, and that for electrons is the insulator's conduction edge less the channel's. By our own rule, the glass's valence edge passes over one filled level for every 20 anions, which in oxides usually puts it 0.2 to 0.7 eV under the highest, and with nitrogen can put it further. Its conduction edge passes over up to as many empty levels that are spread over fewer than ten atoms.", "run_times": ["r²SCAN and HSE06 on the channel in our DFT code, 2 runs (3 to 12 atoms): 10 to 58 s each on 16 vCPUs (AMD EPYC).", "melt, quench and vibrations of the glass with PET-MAD, 6 runs (117 atoms): 940 to 1,363 s each on 4 vCPUs (Intel Xeon).", "r²SCAN relaxation of the glass in our DFT code, 6 runs (117 atoms): 84 to 136 s each on 16 vCPUs (AMD EPYC).", "levels of the glass in our DFT code, once with HSE06 and twice with dielectric-dependent PBE0, 6 runs (117 atoms): 218 to 411 s each on 16 vCPUs (AMD EPYC).", "melt and quench of the film with PET-MAD, 16 runs (155 atoms): 2,540 to 5,944 s each on 4 vCPUs (AMD EPYC).", "relaxation of the sheet on the film with PET-MAD and D3, 16 runs (191 atoms): 430 to 1,486 s each on 4 vCPUs (AMD EPYC, Intel Xeon).", "r²SCAN+rVV10 relaxation of the stack in our DFT code, 16 runs (191 atoms): 97 to 291 s each on 16 vCPUs (AMD EPYC)."]}